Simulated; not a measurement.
{"formula": "Cu6NbVTe8", "space_group": "P-42m", "property": "self-trapping of a carrier as a small polaron", "of": {"carrier": "electron"}, "method": {"name": "r²SCAN+rVV10 supercell at one k-point, searched from several distortions in PBEsol, with the carrier's self-interaction avoided by taking its energy from an orbital of the distorted, neutral cell and its forces from a run with a twentieth of it", "program": "VASP 6.6.1, with our DFT code for the permittivities", "known_error": "In 34 cases in oxides and halides, of which only three were free holes, it agreed with measurement on whether a carrier traps itself."}, "notes": ["A starting distortion around a single atom was calculated for V and Cu, and for no other element.", "Only a few of the crystal's bonds and sites were distorted, so a trap elsewhere isn't ruled out.", "The values leave out spin–orbit coupling.", "The remaining notes are on the crystal's structure and ground state.", "r²SCAN+rVV10 puts Cu's and Ag's filled d levels too high, so such a compound's gap is typically 0.6 to 1.1 eV too narrow, and can close."], "structure": {"cell": {"a": 5.877, "c": 11.739}, "sites": [["Cu", "2e", 0.5, 0, 0], ["Cu", "2f", 0.5, 0, 0.5], ["Cu", "2g", 0, 0, 0.2506], ["Nb", "1a", 0, 0, 0], ["V", "1c", 0, 0, 0.5], ["Te", "4n", 0.252, 0.252, 0.3745], ["Te", "4n", 0.2606, 0.2606, 0.8691]], "relaxed_in": "r²SCAN+rVV10", "starting_structure": "a guess, made by putting other elements into another crystal's structure, and relaxing or resizing it with learned potentials"}, "values": {"trapping_energy_eV": 0.0}, "ground_state": {"method": "r²SCAN+rVV10", "program": "our DFT code", "energy_above_hull_meV_per_atom": 0, "magnetic_order": "none"}, "notes_on_the_results": {"notes": ["The supercell has 64 atoms, and its images lie 11.8 Å apart. In that cell, at one mean-value k-point, away from Γ, VASP relaxed four starting distortions with PBEsol, in which none bound the electron, and then the likeliest of them with r²SCAN+rVV10. In r²SCAN+rVV10, at that k-point, the undistorted cell's lowest empty orbital is 72% on V, 15% on Cu and 11% on Te, counting only what lies within spheres about the atoms, which would miss much of it if it is s-like.", "No self-trapped electron was found. From the likeliest starting structure it spread too far to count as localised in both functionals, even when the forces that it exerts on the atoms were artificially increased. So the trapping energy is given as 0. A large polaron, wider than the cell, isn't ruled out."]}, "run_times": {"this_property": ["Our DFT code, r²SCAN single point, 2 runs (16 atoms): 22 s (32 k-points) and 39 s (100 k-points) on 4 vCPUs (AMD EPYC).", "Our DFT code, r²SCAN single point with band energies (16 atoms, 64 k-points, bands at 59 k-points): 23 s on 16 vCPUs (AMD EPYC).", "Our DFT code, r²SCAN single point with band energies (16 atoms, 64 k-points, bands at 13 k-points): 32 s on 4 vCPUs (AMD EPYC).", "Our DFT code, r²SCAN DFPT Γ-point phonons, permittivity and Born charges with their ground state (16 atoms, 64 k-points, further k-points of its own for the field's response): 2.1 min on 16 vCPUs (AMD EPYC).", "pydefect, finite-size charge corrections: 2 s on 4 vCPUs (Intel Xeon)."]}}